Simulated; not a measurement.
{"formula": "Ni2PdF6", "space_group": "P4_2/mnm", "property": "relaxed structure and formation energy", "method": {"name": "r²SCAN+U (U = 2.4 eV on Ni)", "program": "dft", "known_error": "On oxides and halides with a U in our tests, it missed measured formation enthalpies by 0.03 eV per atom and volumes by 1% on average. Its competing phases and elements may have used any of our builds. Put on one zero, their energies agreed within 0.13 meV per atom in nine of ten, but about one magnetic run in fifty ended in another state."}, "notes": ["A learned potential took the relaxation's first steps, and DFT finished it. No distortion of lower symmetry was looked for, except any that an order of spins or orbitals brings, so the crystal may be unstable against one.", "The hull is built from a list of measured and predicted phases of these elements, in the same method. Most of those were relaxed by a learned potential and then loosely by DFT, which in a few left the potential's cell as it was.", "The energies of the metals with a U, and of O₂, F₂ and Cl₂, each have a shift that is fitted to measured formation enthalpies.", "In our tests on fluorides of Cr and Co, the method favoured the metal's higher valence by about 0.2 eV per metal atom, which bears on the energy above the hull.", "A label such as F1 counts that element's sites, in the structure's order.", "The formation energy is relative to Ni's fitted energy, fcc Pd (ferromagnetic in r²SCAN, unlike the real metal; the moments lower that metal by about 10 meV per Pd atom) and F₂'s fitted energy.", "Our list of phases has no other structure of this formula, so none was compared.", "r²SCAN+U can choose the wrong magnetic order, or give one to a crystal that really has none."], "caution": "Some of these results are doubtful; see the notes after them.", "structure": {"cell": {"a": 4.788, "c": 9.483}, "sites": [["Ni", "4e", 0, 0, 0.3327], ["Pd", "2a", 0, 0, 0], ["F", "4f", 0.3166, 0.3166, 0], ["F", "8j", 0.296, 0.296, 0.3226]], "relaxed_in": "r²SCAN+U (U = 2.4 eV on Ni)", "before_relaxation": {"source": "a calculated one from the Alexandria database", "space_group": "P4_2/mnm", "cell": {"a": 4.831, "c": 9.662}, "sites": [["Ni", "4e", 0, 0, 0.3329], ["Pd", "2a", 0, 0, 0], ["F", "4f", 0.3179, 0.3179, 0], ["F", "8j", 0.2976, 0.2976, 0.3223]]}}, "values": {"formation_energy_eV_per_atom": -1.999, "energy_above_hull_meV_per_atom": 16, "band_gap_eV": 2.16, "gap_is_direct": false, "least_direct_gap_eV": 2.27, "density_g_per_cm3": 5.16, "volume_Å3_per_atom": 12.08, "magnetic_order": "antiferromagnetic", "kind_of_order_is_decided_in_this_method": true, "net_moment_μB_per_formula_unit": 0.0, "dimensions_of_bonding": 3, "is_polar": false, "nearest_neighbours_Å": {"Ni–F": 2.01, "Pd–F": 2.14}, "neighbours": {"Ni": "6 F (4 at 2.01 and 2 at 2.02 Å) [NiF₆ octahedron, angles 76 to 99°]", "Pd": "6 F (2 at 2.14 and 4 at 2.18 Å) [PdF₆ octahedron, angles 79 to 101°]", "F1": "2 Ni at 2.01 Å and 1 Pd at 2.14 Å", "F2": "2 Ni at 2.01 and 2.02 Å and 1 Pd at 2.18 Å"}, "shortest_distances_of_other_pairs_Å": {"Ni–Pd": 3.16, "Ni–Ni": 3.17}, "lowest_mixture_of_other_formulas": [{"formula": "NiF2", "space_group": "P4_2/mnm", "share_of_atoms": 0.667, "formation_energy_eV_per_atom": -2.309, "structure_is_from": "the Materials Project"}, {"formula": "PdF2", "space_group": "Pa-3", "share_of_atoms": 0.333, "formation_energy_eV_per_atom": -1.426, "structure_is_from": "the Materials Project"}], "energy_above_that_mixture_meV_per_atom": 16}, "notes_on_the_results": {"notes": ["Through its 6 F, Ni shares edges with 1 Ni and 1 Pd, and corners with 4 Ni (Ni–F–Ni 136°) and 4 Pd. Through its 6 F, Pd shares edges with 2 Ni, and corners with 8 Ni.", "The PdF₂ in the mixture lies 2 meV per atom below its usual form, which is in space group P4_2/mnm (COD 2310524).", "Occupations of the d shells' natural orbitals, out of 1 for each spin, with U = 2.4 eV on Ni: Ni, majority 1.00 × 4, 0.99 and minority 1.00 × 3, 0.10 × 2.", "The band gap is indirect, from R to M. The least direct gap lies at R.", "The crystal has moments on Pd, which has no U, and in our tests on such compounds the gap in r²SCAN+U was typically a third of HSE06's."]}, "run_times": {"relaxation_and_ground_state": ["The learned potential PET-OMat, first guess at the structure, which DFT may not use (18 atoms): 8 s on 4 vCPUs (AMD EPYC).", "r²SCAN+U single point, 21 runs: from 9 s (18 atoms, 75 k-points, light settings) to 30 s (36 atoms, 32 k-points, spin-polarised, light settings) on 4 vCPUs (AMD EPYC), summing to 7.2 min.", "r²SCAN+U single point, 5 runs (spin-polarised): from 12 s to 18 s (both of those: 36 atoms, 32 k-points, light settings) on 16 vCPUs (AMD EPYC), summing to 75 s.", "r²SCAN+U relaxation, 2 runs (18 atoms, spin-polarised): 10 s (75 k-points, 4 steps) and 22 s (192 k-points, 5 steps) on 16 vCPUs (AMD EPYC).", "r²SCAN+U single point with band energies, 2 runs (18 atoms, 192 k-points, spin-polarised): 16 s (bands at 20 k-points) and 20 s (bands at 67 k-points) on 16 vCPUs (AMD EPYC).", "Together these used 67 vCPU-minutes."]}}